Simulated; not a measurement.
{"molecule": "MoCl5(SMe)", "what": "The cross section and rate for the ionisation of pentachloro(methanethiolato)molybdenum by electrons, with its polarisability, in the gas", "formula": "CH3Cl5MoS", "ligands": {"SMe": "methanethiolato"}, "about": "Each species is calculated as one molecule in vacuum, in its lowest form found. Molecules are chosen to fill series, and some have never been made.", "series": ["The ions of MoCl5X, in the gas"], "method": {"structure": "The lowest form found of the neutral, a singlet, from starts that the learned potential OrbMol-v2 proposed. It was relaxed in ωB97X-D3(BJ), in PySCF.", "cross_section": "The binary-encounter-Bethe (BEB) model of Kim and Rudd (Phys. Rev. A 50, 3954), a formula with no fitted constant, on the binding and kinetic energies of Hartree–Fock orbitals from PySCF 2.15.1. Those are in def2-TZVP. The level with the largest share (72%) of the orbital that ωB97X-D3(BJ)'s ion lacks is moved to ωB97M-V's vertical ionisation energy, as is any that lies above that, and the others keep Hartree–Fock's energies, which are often too deep. The rates depend strongly on those levels, so they're rougher than the peak. It's the total over all the ions that a collision gives, but leaves out excitation followed by autoionisation. Orbitals of like energies are listed together. Atoms beyond Ne have that basis uncontracted, and SBKJC core potentials, after Huo and Kim (Chem. Phys. Lett. 319, 576). Ionisation from those cores is left out.", "on_G₀W₀'s_levels": "The same sum, on ωB97X-D3(BJ)'s orbitals in that basis, with their binding energies from PySCF's G₀W₀ (density-fitted, by analytic continuation), and with no level moved. Each estimates a band of the photoelectron spectrum, without spin–orbit coupling, though beyond about 20 eV a real band often breaks up into satellites. Levels that DFT puts deeper than 40 eV only keep DFT's energies, and are marked so. A level's make-up is Löwdin's, in the free atoms' orbitals. Each spin has levels of its own, which only roughly stand for the ion's multiplets.", "dipole_and_polarisability": "ωB97M-V without its VV10 term, in PySCF, with all electrons in x2c-TZVPPall and diffuse functions. The polarisability is the electronic part alone, from the dipole in small static fields."}, "checks_against_measurements": ["On 1 measured peak cross section of a transition metal's compound, BEB on Hartree–Fock's levels is off by 0.30 Å² (2.0%), but that is too few to judge. BEB on G₀W₀'s levels is off by 9.7%.", "The rates, and the cross sections away from the peak, aren't checked.", "On 23 measured first photoelectron bands of transition metals' compounds (mostly closed shells), G₀W₀ is off by a mean of 0.25 eV (2.6%) and at most 0.7 eV, which passes the limit of 5% that was set beforehand. Their deeper levels aren't checked.", "On 16 measured polarisabilities (of hydrides, halides, three metallocenes and OsO4), ωB97M-V is off by a mean of 0.31 Å³ (3.6%), which passes the limit of 6% that was set beforehand, as do its trends. It had no case like this one, so this counts as unchecked."], "doubts": ["Some of these results are doubtful; see the notes after them."], "vertical_ionisation_energy_eV": {"ωB97M-V": 9.18, "PBE0-D3(BJ)": 8.84, "r²SCAN-D4": 8.48, "B2GP-PLYP-D3(BJ)": 8.43}, "Hartree–Fock_orbitals_[binding_eV,kinetic_eV,electrons]": [[11.4, 26.3, 2], [11.7, 26.3, 2], [11.8, 38.1, 1, "moved to the ionisation energy"], [12.2, 25.1, 5], [12.4, 25.3, 4], [12.7, 24.6, 1], [13.2, 24.8, 2], [13.6, 24.8, 1], [14.0, 23.8, 3], [14.3, 23.0, 2], [14.6, 23.6, 1], [15.0, 24.3, 2], [15.4, 24.1, 2], [15.7, 26.5, 3], [16.0, 27.5, 1], [16.2, 31.2, 2], [16.4, 25.2, 1], [17.1, 27.9, 1], [17.4, 35.9, 1], [17.8, 26.9, 1], [18.0, 23.4, 2], [23.7, 22.5, 1], [25.2, 27.1, 1], [28.9, 20.9, 1], [29.3, 16.5, 5], [29.9, 17.9, 2], [30.0, 16.5, 2], [30.4, 14.6, 1], [31.1, 16.5, 1], [54.3, 50.9, 2], [56.0, 50.7, 2], [57.3, 50.8, 2], [86.7, 33.5, 1], [88.5, 33.3, 1], [307.5, 435.9, 2]], "BEB_cross_section_Å²": {"10 eV": 0.0594, "12 eV": 0.306, "15 eV": 2.69, "20 eV": 8.6, "30 eV": 16.7, "50 eV": 23.4, "70 eV": 24.7, "100 eV": 23.9, "200 eV": 18.8, "500 eV": 10.9, "1000 eV": 6.55}, "its_peak": {"eV": 72, "Å²": 24.7}, "BEB_rate_coefficient_for_Maxwellian_electrons_m³_per_s": {"kT = 2 eV": {"value": 4e-16, "with_the_methods'_highest_and_lowest_ionisation_energies": [4e-16, 4.6e-16]}, "kT = 3 eV": {"value": 3.9e-15, "with_the_methods'_highest_and_lowest_ionisation_energies": [3.9e-15, 4.2e-15]}, "kT = 5 eV": {"value": 2.9e-14, "with_the_methods'_highest_and_lowest_ionisation_energies": [2.9e-14, 3e-14]}, "kT = 10 eV": {"value": 1.6e-13, "with_the_methods'_highest_and_lowest_ionisation_energies": [1.6e-13, 1.7e-13]}}, "on_G₀W₀'s_levels": {"G₀W₀_levels_[binding_eV,kinetic_eV,electrons,make-up]": [[9.2, 47.2, 1, "55% Cl 3p, 43% Mo 4d"], [10.1, 27.1, 1, "48% S 3p, 46% Cl 3p"], [10.6, 26.4, 3, "83% Cl 3p"], [11.0, 25.3, 3, "85% Cl 3p"], [11.3, 25.7, 5, "94% Cl 3p"], [11.5, 24.7, 2, "92% Cl 3p"], [12.0, 25.2, 2, "64% Cl 3p, 23% S 3p"], [12.3, 25.1, 1, "69% Cl 3p"], [12.8, 24.0, 4, "91% Cl 3p"], [13.1, 24.5, 2, "72% Cl 3p"], [13.5, 28.2, 1, "52% Cl 3p, 28% Mo 4d"], [13.6, 24.3, 2, "64% Cl 3p"], [14.0, 26.6, 3, "67% Cl 3p, 22% Mo 4d"], [14.2, 29.9, 4, "60% Cl 3p, 28% Mo 4d"], [14.7, 28.3, 1, "25% Mo 4d, 24% Cl 3p"], [14.8, 25.9, 1, "28% S 3p, 24% C 2p"], [15.8, 25.0, 1, "52% C 2p, 28% H 1s"], [16.2, 24.0, 3, "46% C 2p, 23% H 1s"], [21.0, 24.9, 1, "39% S 3s"], [21.7, 27.1, 1, "33% S 3s, 24% C 2s"], [24.4, 16.4, 4, "88% Cl 3s"], [24.7, 18.4, 2, "74% Cl 3s"], [25.1, 17.5, 4, "76% Cl 3s"], [25.7, 15.6, 2, "48% Cl 3s"], [48.8, 50.5, 3, "98% Mo 4p", "DFT's"], [49.6, 50.5, 3, "98% Mo 4p", "DFT's"], [76.5, 33.5, 2, "98% Mo 4s", "DFT's"], [281.3, 435.5, 2, "99% C 1s", "DFT's"]], "BEB_cross_section_Å²": {"10 eV": 0.0465, "12 eV": 1.0, "15 eV": 4.95, "20 eV": 12.3, "30 eV": 21.7, "50 eV": 28.7, "70 eV": 29.7, "100 eV": 28.3, "200 eV": 21.7, "500 eV": 12.4, "1000 eV": 7.45}, "its_peak": {"eV": 68, "Å²": 29.7}, "BEB_rate_coefficient_for_Maxwellian_electrons_m³_per_s": {"kT = 2 eV": 7.2e-16, "kT = 3 eV": 6.4e-15, "kT = 5 eV": 4.3e-14, "kT = 10 eV": 2.2e-13}, "agreement": "Its first level, at 9.24 eV, is 1% above ωB97M-V's vertical ionisation energy without its spin–orbit shift. Its peak is 20% above that on Hartree–Fock's levels, and its rate at kT = 3 eV is 63% above theirs."}, "in_ωB97M-V": {"dipole_moment_D": 3.34, "mean_polarisability_Å³": 24.1}, "atoms_in_ωB97X-D3(BJ)_Å": "Mo 0.000 0.000 0.000; Cl 0.883 2.035 0.398; Cl 1.104 -1.741 0.829; Cl -1.613 -1.463 -0.936; Cl 1.182 -0.004 -1.972; Cl -1.297 0.288 1.866; C -1.551 1.382 -2.804; S -1.894 1.194 -1.062; H -0.670 2.012 -2.928; H -1.347 0.402 -3.234; H -2.426 1.833 -3.271", "notes_on_the_results": {"doubts": ["ωB97M-V lies 0.34 eV outside the other functionals' range for the vertical ionisation energy, so the main value is unsure. In smaller compounds of transition metals where it did so, CCSD(T) usually lay towards the others.", "In ωB97M-V, MoCl5(SMe) is a mixture of spins (⟨S²⟩ is 1.01, against 0.00 for a pure singlet), and no energy is corrected for that."]}, "run_times": ["ωB97X-D3(BJ) relaxations of a neutral species, with its vibrations, and its single points in four functionals and with spin–orbit coupling, and its ions at that structure, its Hartree–Fock orbitals and its dipole in small fields, in PySCF (11 atoms): 7,281 s on 8 vCPUs (AMD EPYC).", "ωB97X-D3(BJ) single points of a neutral and its cation, with the neutral's Hartree–Fock orbitals and G0W0 levels, in PySCF (11 atoms): 486 s on 8 vCPUs (AMD EPYC)."]}